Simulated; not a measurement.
{"formula": "GeSe2", "space_group": "I-42d", "property": "core-level shift in X-ray photoemission", "of": {"line": "Ge 3d", "reference": "germanium, in space group 227"}, "method": {"name": "r²SCAN without spin–orbit coupling, with a core electron taken out of one atom in a supercell of 48 atoms, and the valence electrons relaxed (ΔSCF). Our own script subtracts the reference crystal's result", "program": "VASP 6.6.1, with our DFT code and pydefect 0.10.1 for a charged supercell's images", "known_error": "In our tests on 31 lines of mostly covalent crystals with a gap and no oxygen or halogen, it missed the measured shifts by 0.3 eV on average, usually too high, and by about 0.9 in diamond, AlN and ZnS, while in ionic oxides most shifts were about 1 eV too high."}, "notes": ["The hole leaves the supercell charged. The screening part includes a correction of +0.28 eV for its periodic images, with the electrons' permittivity of 6.8 to 7.2 that our DFT code gives in r²SCAN.", "Counted from the valence band's top, as the known error's measurements of such crystals are too, a shift tells as much of that top as of the atom's charge. Counted from the Fermi level, as most spectra are, the line would lie higher by up to that top's real distance from the conduction band. The top is r²SCAN's, whose error differs between kinds of state, so a small shift between two crystals with unlike tops may be the functional's.", "The reference is counted from its valence band's top, so the shift is higher than it would be from its Fermi level, by up to its gap. The reference's hole is corrected for its periodic images, and that is subtracted with it.", "A positive shift is a higher binding energy than the reference's. The initial-state part is from the level's depth in the ground state, and the screening part is positive where the hole is screened less well than in the reference. Satellites, vibrations and surfaces are left out.", "The level's depth is from the crystal's own cell, and the screening part from two runs of the supercell with the same settings, with the hole and without. There the hole's atom is a species of its own, and the others may have softer PAW files.", "The reference was calculated at its measured structure.", "The remaining notes are on the crystal's structure and ground state.", "The gap in r²SCAN+rVV10 is typically 20 to 30% too narrow, by our tests."], "structure": {"cell": {"a": 5.798, "c": 9.629}, "sites": [["Ge", "4a", 0, 0, 0], ["Se", "8d", 0.2474, 0.25, 0.125]], "relaxed_in": "r²SCAN+rVV10", "starting_structure": "a calculated one from the Materials Project"}, "values": {"binding_energy_from_the_valence_band_top_eV": 29.82, "binding_energy_shift_eV": 0.46, "initial_state_part_eV": 0.17, "screening_part_eV": 0.29, "counted_from": "the valence band's top", "reference_counted_from": "the valence band's top"}, "ground_state": {"method": "r²SCAN+rVV10", "program": "our DFT code", "energy_above_hull_meV_per_atom": 0, "magnetic_order": "none"}, "run_times": {"this_property": ["Our DFT code, r²SCAN DFPT permittivity and Born charges with their ground state, 2 runs: 34 s (2 atoms, 9×9×9 k-mesh, 12×12×12 non-uniform k-mesh for the field's response in a reduced basis) and 4.6 min (6 atoms, 5×5×5 k-mesh, 6×6×6 k-mesh for the field's response in a reduced basis) on 4 vCPUs (Intel Xeon).", "pydefect, image-charge correction, 2 runs: 2 to 3 s each on 4 vCPUs (AMD EPYC).", "Its runs, timed or not, include those on its reference."]}}